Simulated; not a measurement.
{"formula": "K2PdBr4", "space_group": "P4/mmm", "property": "band gap", "method": {"name": "HSE06, without phonons or spin–orbit coupling, but for the values that name the coupling", "program": "dft", "known_error": "In our tests on nine compounds of Pd, Pt or Ir without moments, none an oxide, fluoride or chloride, HSE06 missed the measured gap by 0.3 eV on average, either way."}, "structure": {"cell": {"a": 7.362, "c": 4.205}, "sites": [["K", "2e", 0, 0.5, 0.5], ["Pd", "1a", 0, 0, 0], ["Br", "4j", 0.2358, 0.2358, 0]], "relaxed_in": "r²SCAN+rVV10", "starting_structure": "a measured one from the Crystallography Open Database"}, "values": {"band_gap_eV": 2.49, "gap_type": "indirect", "valence_top_at": "X", "conduction_bottom_at": "M", "least_direct_gap_eV": 2.52, "least_direct_gap_at": "M", "band_gap_with_spin_orbit_eV": 2.41}, "measured": ["Measured: optical gap 1.82 eV (single crystal, 8 K, optical absorption)."], "ground_state": {"method": "r²SCAN+rVV10", "program": "dft", "energy_above_hull_meV_per_atom": 0, "band_gap_eV": 1.34, "magnetic_order": "none"}, "notes_on_the_results": {"notes": ["The gap with spin–orbit coupling is HSE06's, less the 0.08 eV that the coupling takes from the gap in r²SCAN on this structure."]}, "run_times": {"this_property": ["HSE06 single point (7 atoms, 64 k-points): 17 s on 16 vCPUs (AMD EPYC).", "r²SCAN single point, 2 runs (7 atoms): 6 s (54 k-points) and 8 s (160 k-points) on 4 vCPUs (AMD EPYC).", "r²SCAN single point with band energies, 3 runs (7 atoms, 54 k-points): from 6 s (bands at 7 k-points) to 10 s (bands at 46 k-points) on 4 vCPUs (AMD EPYC), summing to 23 s.", "r²SCAN+SOC single point with band energies (7 atoms, 54 k-points, with a search for the band edges over many further k-points): 7 s on 16 vCPUs (AMD EPYC).", "Together these used 8.9 vCPU-minutes.", "Of these, the runs added for a study of the band edges with spin–orbit coupling (methods run: r²SCAN, r²SCAN+SOC) used 4.3 vCPU-minutes.", "A calculation may also rest on runs that weren't added for it."]}}